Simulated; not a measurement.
{"formula": "TiVFe", "space_group": "Amm2", "property": "magnetic ground state among collinear orders", "method": {"name": "r²SCAN", "program": "dft", "known_error": "On metals of V to Ni other than oxides and halides in our tests, it told rightly whether a magnet has a net moment or is an antiferromagnet in 82 of 96, made strong magnets' net moments 14% too large on average, and gave moments to 13 of 22 that have no magnetic order. Its competing phases and elements may have used any of our builds. Put on one zero, their energies agreed within 0.13 meV per atom in nine of ten, but about one magnetic run in fifty ended in another state."}, "notes": ["The moments are spins alone, and a site's is that within a sphere whose radius is about 0.4 of its atom's shortest bond.", "A label such as Ti1 counts that element's sites, in the structure's order.", "r²SCAN puts the magnetic metals Cr, Fe and Co too low in energy beside many of their compounds, so one that has been made can seem unstable, most of all where that element is among its competing phases.", "Plain r²SCAN's moments in the antiferromagnetic metals that we tested were about right where the measured ones are large, but 1 to 2 μB too high where those are about 2 μB or less. Plain r²SCAN also gives moments, small or large, to many metals that have no magnetic order."], "caution": "Some of these results are doubtful; see the notes after them.", "structure": {"cell": {"a": 7.931, "b": 4.927, "c": 8.399}, "sites": [["Ti", "4c", 0.1913, 0, 0], ["Ti", "4c", 0.3181, 0, 0.3307], ["V", "4c", 0.2543, 0, 0.6606], ["V", "4d", 0, 0.2432, 0.2585], ["Fe", "2a", 0, 0, 0.5006], ["Fe", "2b", 0.5, 0, 0.8362], ["Fe", "4e", 0.5, 0.2425, 0.0792]], "relaxed_in": "r²SCAN", "starting_structure": "a guess, made by putting other elements into another crystal's structure, and relaxing or resizing it with learned potentials"}, "values": {"magnetic_order": "antiferromagnetic", "kind_of_order_is_decided_in_this_method": true, "net_moment_μB_per_formula_unit": 0.0, "site_moments_μB": {"Ti1": [0.17, -0.17], "Ti2": [0.48, -0.48], "V1": [0.65, -0.65], "Fe2": [2.15, -2.15], "Fe3": [2.11, -2.11]}, "list_of_orders": [{"order": "the ground state's order (spins opposed in none of the Fe2–Fe3 pairs at 2.37 Å, all of the Fe3–V1 pairs at 2.44 Å and all of the Fe2–V1 pairs at 2.45 Å)", "energy_meV_per_magnetic_atom": -8.7}, {"order": "parallel spins on Fe1, Fe2 and Fe3 with Ti2 and V1 opposed", "energy_meV_per_magnetic_atom": 0}, {"order": "spins opposed in half of the Fe2–Fe3 pairs at 2.37 Å, all of the Fe1–V1 pairs at 2.43 Å, all of the Fe3–V1 pairs at 2.44 Å and all of the Fe2–V1 pairs at 2.45 Å", "energy_meV_per_magnetic_atom": 63}, {"order": "spins opposed in all of the Fe2–Fe3 pairs at 2.37 Å, all of the Fe1–V1 pairs at 2.43 Å, all of the Fe3–V1 pairs at 2.44 Å and all of the Fe2–V1 pairs at 2.45 Å", "energy_meV_per_magnetic_atom": 66}]}, "ground_state": {"method": "r²SCAN", "program": "dft", "energy_above_hull_meV_per_atom": 35}, "notes_on_the_results": {"notes": ["By their coarse meshes of k-points, the list's energies can be several meV off.", "Spins are parallel out to 2.39 Å, and opposed in all of the Fe3–V1 pairs at 2.42 Å and in all of the Fe2–V1 pairs at 2.44 Å. The spins form alternating (100) layers, 1.9 to 4.0 Å apart.", "This is the lowest state found from 25 collinear starts. The list's distances and energies, per magnetic atom, are from rougher runs with fewer k-points, on the structure relaxed from parallel spins. With the two compared states relaxed and with the full k-points, this state lies 9.1 meV per magnetic atom below the state whose large Fe spins are parallel. The list leaves out further states, from +66 up. The atoms that count as magnetic here are half of the V and 3/4 of the Fe."]}}